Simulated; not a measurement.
{"formula": "ZrO2", "space_group": "Pca2_1", "property": "point defect", "of": {"defect": "O vacancy", "site": ["O", "4a", 0.1342, 0.4323, 0.3582]}, "method": {"name": "DD-RSH-CAM supercell at one k-point, with the atoms relaxed from where r²SCAN left them after a search in PBEsol, and corrected for its size, with r²SCAN's changes of energy in a larger supercell of 192 atoms", "program": "VASP 6.6.1, with our DFT code for the band gap and the permittivities, and pydefect 0.10.1 for the correction", "known_error": "Seven anion vacancies' levels were 0.2 eV from measured ones on average; those tests had no larger supercell and no relaxation in the hybrid."}, "notes": ["An element's sites are numbered in the order in which the structure lists them.", "The remaining notes are on the crystal's structure and ground state.", "The gap in r²SCAN is typically 20 to 30% too narrow, by our tests."], "structure": {"cell": {"a": 5.287, "b": 5.073, "c": 5.098}, "sites": [["Zr", "4a", 0.0306, 0.2336, 0], ["O", "4a", 0.1342, 0.4323, 0.3582], ["O", "4a", 0.2294, 0.9637, 0.7512]], "relaxed_in": "r²SCAN", "starting_structure": "a calculated one from the Materials Project"}, "values": {"host_band_gap_eV": 6.44, "stable_charges": [2, 1, 0, -2], "further_charges_may_be_stable": true, "transition_levels": [{"charges": "+2/+1", "above_valence_band_eV": 4.3, "below_conduction_band_eV": 2.14}, {"charges": "+1/0", "above_valence_band_eV": 4.74, "below_conduction_band_eV": 1.71}, {"charges": "0/-2", "above_valence_band_eV": 5.67, "below_conduction_band_eV": 0.78}], "capture_of_a_carrier": {"charge_before": 1, "captures": "hole", "zero_phonon_line_eV": 4.3, "relaxation_energy_eV": 1.13, "mean_phonon_energy_meV": 55, "huang_rhys_factor": 20.6, "classical_barrier_to_nonradiative_capture_eV": 2.22, "emission_peak_if_radiative_eV": 3.17, "emission_width_at_300_K_eV": 0.66}}, "ground_state": {"method": "r²SCAN", "program": "our DFT code", "energy_above_hull_meV_per_atom": 17, "magnetic_order": "none"}, "notes_on_the_results": {"notes": ["Charges from +2 to −2 were calculated, in a supercell of 96 atoms whose images lie 10.6 Å apart. There, at one mean-value k-point, away from Γ, VASP relaxed 20 defect structures with PBEsol, and then, with r²SCAN, the best at each charge that the defect held. A relaxation stops, often at its first step in the second functional, once it is predicted to gain under 4 meV more in the first or 8 meV in the second, and that gain is counted. One that runs out of steps may have up to 50 meV left. The size correction (after Kumagai and Oba) uses a static permittivity of 22 to 28 by axis. Each of two sites of O had its own search through the charges. The numbers here are for the site O1, on which the defect costs least in r²SCAN, to within 0.1 eV, in mid-gap.", "VASP then relaxed the perfect cell and five of the defect's structures in DD-RSH-CAM, on the same lattice. The perfect cell's atoms moved by up to 0.06 Å, which gained 0.17 eV, and the defect's structures were given the same moves beforehand. The valence-band top is the perfect cell's highest level, moved by r²SCAN's step from its k-point to the true top. The gap of 6.44 eV is DD-RSH-CAM's by our DFT code on r²SCAN's structure, plus the 0.04 eV by which relaxing widened it at the cell's k-point. DD-RSH-CAM's share of exact exchange falls from 100% at short range to 20% at long range, which is the inverse of the crystal's electronic permittivity, and is half way between at 0.3 Å. Where a band edge is made of d levels whose shell isn't full, DD-RSH-CAM's gap can be far too wide: by 1 to 3 eV in the monoxides from MnO to NiO (Liu et al., 2020, J. Phys.: Condens. Matter 32, 015502). In our tests it is 0.7 eV too wide in TiO₂, whose shell is empty, and in LiCoO₂, whose cobalt has no moment, it is 6.5 eV where HSE06 gives 4.2.", "With r²SCAN, VASP also relaxed the states that are stable or nearly so in a larger supercell, of 192 atoms whose images lie 14.4 Å apart, and corrected them likewise. That changed their energies by −0.03 eV at +2, 0.00 eV at +1, 0.00 eV at 0, +0.02 eV at −1 and +0.04 eV at −2. DD-RSH-CAM wasn't run in that cell, and its energies at those charges are given the same changes.", "As the Fermi level rises through the gap, the defect's charge goes from +2 to +1, then 0, then −2. (+2/+1) lies 4.30 eV above the valence-band top and 2.14 eV below the conduction-band bottom. (+1/0) lies 4.74 eV above the valence-band top and 1.71 eV below the conduction-band bottom. (0/−2) lies 5.67 eV above the valence-band top and 0.78 eV below the conduction-band bottom. It takes more than one electron at once, but there the charge −1 lies 0.02 eV higher, so near that a negative U isn't shown.", "Counting from the valence-band top, the study from r²SCAN's energies, in HSE06's gap of 5.5 eV, has (+2/+1) at 3.60 eV; (+1/0) at 4.06 eV; (0/−1) at 4.87 eV; (−1/−2) at 4.91 eV. That puts (+2/+1) 1.90 eV, (+1/0) 1.44 eV, (0/−1) 0.63 eV and (−1/−2) 0.59 eV below HSE06's conduction-band bottom.", "At a charge of +2, its 3 nearest Zr (at first 2.04 to 2.17 Å away) move about 0.25 Å outwards. At a charge of +1, with one unpaired electron and 66% of the atoms' spin on three Zr, its 3 nearest Zr (at first 2.04 to 2.17 Å away) move about 0.15 Å outwards. At a charge of 0, its 3 nearest Zr (at first 2.04 to 2.17 Å away) move by under 0.05 Å on average. At a charge of −2, its 3 nearest Zr (at first 2.04 to 2.17 Å away) move about 0.1 Å inwards.", "The defect's own relaxation in DD-RSH-CAM gained 0.04 eV at +2, 0.01 eV at +1, 0.02 eV at 0, 0.04 eV at −1 and 0.05 eV at −2.", "At a charge of +1 the defect can capture a hole from the valence-band top, which frees 4.30 eV. The atoms then move, by 2.6 amu^½ Å in mass-weighted distance, and give 1.13 eV to phonons, so the emission peaks at 3.17 eV. Of that relaxation, 0.30 eV is the correction for the cell's size, mostly for the ions' polarisation beyond it. The motion and its forces are only those within the cell. By the forces that set off that motion, the phonons' mean energy is 55 meV, and so the Huang–Rhys factor is 21. That makes the band 0.59 eV wide at half its height in the cold, and 0.66 eV at 300 K. The two states' parabolas cross 2.2 eV up, which is the classical barrier to capture without light. Any error in DD-RSH-CAM's gap passes into these energies. Stiff modes rule the phonons' mean energy, so the Huang–Rhys factor is a lower bound. This hybrid's light wasn't checked against measurement.", "The levels on the other site are only for information, and are from r²SCAN's energies in the first supercell, counted from HSE06's valence-band top. On O2 it costs 0.10 eV more in mid-gap, and has (+2/+1) at 3.53 eV; (+1/0) at 3.73 eV; (0/−1) at 4.84 eV; (−1/−2) at 5.06 eV. Another site is within 0.1 eV of the cheapest somewhere in the gap, and its donor level may differ from the reported site's by over 0.25 eV, so the real crystal may have both sites' levels.", "The remaining notes are on the crystal's structure and ground state.", "The crystal lies 17 meV per atom above another structure of this formula, a measured one (COD 2300296) in space group P2_1/c."]}, "run_times": {"this_property": ["Our DFT code, r²SCAN DFPT permittivity and Born charges with their ground state (12 atoms, 72 k-points, further k-points of its own for the field's response): 13 s on 16 vCPUs (Intel Xeon).", "Our DFT code, RPA@r²SCAN dielectric matrix at one q-point with its ground state (12 atoms, 4 k-points, 1,227 empty bands, 150 eV screening cutoff): 19 s on 16 vCPUs (AMD EPYC).", "Our DFT code, DD-RSH-CAM single point (12 atoms, 36 k-points): 30 s on 16 vCPUs (Intel Xeon).", "Our DFT code, DD-RSH-CAM's screened stand-in single point with band energies (12 atoms, 36 k-points, bands at 8 k-points): 47 s on 16 vCPUs (Intel Xeon).", "Our DFT code, r²SCAN single point (12 atoms, 72 k-points): 4 s on 4 vCPUs (AMD EPYC).", "Our DFT code, HSE06 single point with band energies (12 atoms, 36 k-points, bands at 8 k-points): 55 s on 16 vCPUs (Intel Xeon).", "Our DFT code, r²SCAN single point with band energies (12 atoms, 128 k-points, bands at 4 k-points): 6 s on 4 vCPUs (AMD EPYC).", "Our DFT code, r²SCAN DFPT Γ-point phonons, permittivity and Born charges with their ground state (12 atoms, 72 k-points, further k-points of its own for the field's response): 13 s on 16 vCPUs (AMD EPYC).", "pydefect, finite-size charge corrections, 34 runs: 2 to 3 s each on 4 vCPUs, summing to 76 s.", "Its runs, timed or not, include those on the perfect crystal, and the semilocal search for the defect's structures."]}}